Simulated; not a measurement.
{"formula": "HfC", "space_group": "Fm-3m", "property": "relaxed structure and ground state", "method": {"name": "MS2", "program": "VASP 6.6.1", "in_general": "The crystal is relaxed with density functional theory in VASP, a plane-wave PAW code, using MS2, a meta-GGA functional, with spin. DFT starts from a learned potential's guess (PET-MAD or PET-OMat) where that lies near the starting structure, and from the starting structure too where the guess goes far. A few collinear magnetic orders are tried wherever a moment survives, and the relaxation keeps the starting symmetry unless such an order lowers it. All this is at 0 K, for perfectly ordered crystals, without zero-point energy, spin–orbit coupling, a Hubbard U or long-range dispersion forces. VASP gives the energies, forces and stresses, and our own optimiser moves the atoms and the cell, with the stress corrected for the finite cutoff. In our tests, runs on one structure settled in states up to 0.17 eV per atom apart, and volumes were up to 8% too small."}, "structure": {"cell": {"a": 4.618}, "sites": [["Hf", "4a", 0, 0, 0], ["C", "4b", 0.5, 0.5, 0.5]], "relaxed_in": "MS2", "starting_structure": "a calculated one from the Materials Project", "before_relaxation": {"space_group": "Fm-3m", "cell": {"a": 4.634}, "sites": [["Hf", "4a", 0, 0, 0], ["C", "4b", 0.5, 0.5, 0.5]]}}, "values": {"volume_Å3_per_atom": 12.31, "density_g_per_cm3": 12.85, "formation_energy_eV_per_atom": -0.95, "band_gap_eV": 0.0, "magnetic_order": "none"}, "notes_on_the_results": {"notes": ["Relaxed HfC: space group Fm-3m, 2 atoms in the primitive cell, 12.31 Å³ per atom, 12.85 g/cm³", "Neighbours: Hf has 6 C at 2.31 Å and 12 Hf at 3.27 Å [HfC₆ octahedron]. C has 6 Hf at 2.31 Å.", "Formation energy: −0.950 eV per atom, from hcp Hf (space group P6_3/mmc) and graphite (space group P6_3/mmc).", "Magnetism: no moments. No lower state came from starting with parallel spins.", "Band gap (MS2): none, so it is a metal. Its electrons could fill whole bands, but these overlap the next by at least 1.50 eV. The density of states at the Fermi level, averaged over about 0.1 eV, is 0.13 per eV per atom."]}, "run_times": {"this_calculation": ["VASP, MS2 single point, 3 runs (2 atoms, light settings): from 13 s (12×12×12 k-mesh) to 29 s (12×12×12 k-mesh, spin-polarised) on 4 vCPUs (Intel Xeon), summing to 57 s.", "The learned potential PET-OMat, finite-difference Hessian to precondition DFT's relaxation, 2 runs (2 atoms): 9 s each on 4 vCPUs.", "VASP, MS2 relaxation, 2 runs (2 atoms, 3 steps): 47 s (12×12×12 k-mesh) and 72 s (16×16×16 k-mesh) on 4 vCPUs (Intel Xeon).", "VASP, MS2 single point with band energies (2 atoms, 12×12×12 k-mesh, bands at 145 k-points): 34 s on 4 vCPUs (Intel Xeon).", "Together these used 15 vCPU-minutes."]}}